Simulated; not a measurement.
{"guest": "Mg", "face": "Ru(10-11)", "about": "Mg in place of Ru, from the face inwards. That bears on whether it gathers at the face of a growing film of Ru, or is buried in it. The face was cut from the crystal with a = 2.71, c = 4.28 Å.", "method": "Plane-wave PAW DFT in VASP 6.6.1, with its usual datasets at 450 eV. rev-vdW-DF2 made the structures, from the proposals of the learned potential PET-MAD. RPBE, BEEF-vdW and r²SCAN+rVV10 are single points on those, with all lengths scaled to each one's own lattice. The face is an ideal one, in a small cell with no other defect, and energies are electronic unless they say otherwise. The slab is Ru60, 10.5 Å thick with its lowest 20 atoms held, in a cell of 0.66 nm² by 24.1 Å. Its k-mesh is 3×3 for structures and 4×4 shifted for energies, which are extrapolated from a Gaussian smearing of 0.2 eV, and have a dipole correction. The slab's runs have no spin, and each state was tested for a magnet from one start in rev-vdW-DF2. Against rev-vdW-DF2's, lengths are +0.9% in RPBE, +0.8% in BEEF-vdW, -0.3% in r²SCAN+rVV10. The guest is counted from solid Mg, and the atom that it replaces from solid Ru.", "search": "One Ru atom was replaced in each of 4 of its planes. At each site, PET-MAD relaxed 32 starts up to 1.5 Å off the site, and DFT the lowest one or two that stayed within 2.4 Å of it and left the other atoms on theirs. Any structure in which whole planes of the film had slid was set aside, even if lower, since these values are for the unfaulted film. The guest may be lower between the atoms, on top of the face, or where a neighbour has filled the site, none of which is sought here, and nor is any barrier.", "known_errors": ["Our check against measurements, mostly quoted ones, had only lone atoms in pure metals, with no halogen and only two on a lattice site. It added the interstitials' zero-point energies. For the deepest H's energy against the enthalpy of solution in the bulk, in 14 cases (H), rev-vdW-DF2 was off by a mean 0.11 eV (24% of their mean size), and by 21% in the changes between them, which met our mark. The first figure is 42% in RPBE, 52% in BEEF-vdW and 23% in r²SCAN+rVV10. For the face's state against the deepest, beside the enthalpy of segregation, in 15 cases (C, S, Si and H), rev-vdW-DF2 was off by a mean 0.29 eV (23% of their mean size), and by 56% in the changes between them, which missed our mark. The first figure is 25% in RPBE, 25% in BEEF-vdW and 30% in r²SCAN+rVV10. Those on a lattice site were off by 0.70 eV (50%) and 0.75 eV (79%), against measurements that we had marked beforehand as weak.", "In random samples, the differences between a case's states and tops moved by a mean 0.01 eV (1% of their mean size) and at most 0.10 eV, in 174 cases, with two more k-points each way in rev-vdW-DF2. Lone atoms' formation energies then moved by a mean 0.01 eV (1% of their mean size) and at most 0.14 eV, in 171 cases. The Bader charges' grid wasn't tested.", "Our DFT code, a second code with its own datasets, differed on the energies between states and tops by a mean 0.02 eV (1% of their mean size) and at most 0.14 eV, in 122 cases, and in r²SCAN+rVV10 by a mean 0.02 eV (1% of their mean size) and at most 0.15 eV, in 122 cases. It didn't repeat the formation energies.", "On lattice sites, a larger slab moved those differences in rev-vdW-DF2 by a mean 0.11 eV (13% of their mean size) and at most 0.53 eV, in 18 cases, and the formation energies by a mean 0.09 eV (5% of their mean size) and at most 0.59 eV, in 20 cases.", "Between the atoms, a larger slab moved those differences in rev-vdW-DF2 by a mean 0.08 eV (4% of their mean size) and at most 0.37 eV, in 9 cases, and the formation energies by a mean 0.05 eV (4% of their mean size) and at most 0.20 eV, in 9 cases.", "With three times the starts, on the same potential, 1 of 119 states and 1 of 15 tops were new or over 0.05 eV lower."], "sites": [{"site_under_the_outermost_atoms_Å": 0.0, "the_guest_lies": "in the site", "formation_energy_eV": {"rev-vdW-DF2": -1.15, "RPBE": -0.93, "BEEF-vdW": -1.01, "r²SCAN+rVV10": -1.14, "range": "0.22 eV, 21% of their mean size", "signs": "agree"}, "energy_over_that_at_4.4_Å_eV": {"rev-vdW-DF2": -1.77, "RPBE": -1.51, "BEEF-vdW": -1.55, "r²SCAN+rVV10": -1.79, "range": "0.28 eV, 17% of their mean size", "signs": "agree"}, "in_rev-vdW-DF2": {"move_off_the_site_Å": 0.54, "height_over_the_clean_face's_outermost_atoms_Å": 0.52, "nearest_neighbours_Å": {"Ru": [2.74, 2.81, 2.81, 2.82, 2.82, 3.01, 3.01, 3.07]}, "bader_charge_e": 1.37, "largest_move_of_a_film_atom_Å": 0.1, "it_and_its_neighbours_Å": "Mg 0.00 0.00 0.52; Ru 1.53 2.12 -0.29; Ru -2.33 1.49 0.00; Ru 2.15 -1.73 0.00; Ru -0.27 -2.68 -0.30; Ru -2.46 -1.11 -0.30; Ru -0.52 1.59 -1.97; Ru 1.67 0.01 -1.97; Ru -0.74 -1.02 -2.28"}}, {"site_under_the_outermost_atoms_Å": 0.3, "the_guest_lies": "in the site", "formation_energy_eV": {"rev-vdW-DF2": -0.81, "RPBE": -0.65, "BEEF-vdW": -0.71, "r²SCAN+rVV10": -0.79, "range": "0.16 eV, 22% of their mean size", "signs": "agree"}, "energy_over_that_at_4.4_Å_eV": {"rev-vdW-DF2": -1.43, "RPBE": -1.23, "BEEF-vdW": -1.25, "r²SCAN+rVV10": -1.44, "range": "0.21 eV, 16% of their mean size", "signs": "agree"}, "in_rev-vdW-DF2": {"move_off_the_site_Å": 0.63, "height_over_the_clean_face's_outermost_atoms_Å": 0.32, "nearest_neighbours_Å": {"Ru": [2.65, 2.73, 2.73, 2.81, 2.81, 2.98, 2.98, 3.19, 3.19]}, "bader_charge_e": 1.39, "largest_move_of_a_film_atom_Å": 0.12, "it_and_its_neighbours_Å": "Mg 0.00 0.00 0.32; Ru -1.54 -2.14 -0.01; Ru 0.37 2.69 0.00; Ru 2.44 1.20 0.00; Ru 2.33 -1.45 -0.30; Ru -2.11 1.75 -0.30; Ru 0.27 -1.91 -1.95; Ru -1.89 -0.35 -1.95; Ru 1.82 0.23 -2.29; Ru -0.36 1.80 -2.29"}}, {"site_under_the_outermost_atoms_Å": 2.3, "the_guest_lies": "in the site", "formation_energy_eV": {"rev-vdW-DF2": 0.72, "RPBE": 0.7, "BEEF-vdW": 0.63, "r²SCAN+rVV10": 0.74, "range": "0.11 eV, 16% of their mean size", "signs": "agree"}, "energy_over_that_at_4.4_Å_eV": {"rev-vdW-DF2": 0.1, "RPBE": 0.12, "BEEF-vdW": 0.09, "r²SCAN+rVV10": 0.1, "range": "0.03 eV, 29% of their mean size", "signs": "agree"}, "in_rev-vdW-DF2": {"move_off_the_site_Å": 0.03, "height_over_the_clean_face's_outermost_atoms_Å": -2.31, "nearest_neighbours_Å": {"Ru": [2.65, 2.69, 2.69, 2.69, 2.69, 2.69, 2.69, 2.69, 2.74, 2.74, 2.74, 2.74]}, "bader_charge_e": 1.51, "largest_move_of_a_film_atom_Å": 0.09, "it_and_its_neighbours_Å": "Mg 0.00 0.00 -2.31; Ru 0.69 0.95 0.07; Ru -1.56 -2.16 -1.96; Ru 0.22 -2.03 -4.06; Ru -1.99 -0.43 -4.06; Ru -1.72 -0.06 -0.25; Ru 0.49 -1.65 -0.25; Ru 0.23 2.65 -1.92; Ru 2.44 1.06 -1.92; Ru 2.23 -1.59 -2.27; Ru -2.21 1.61 -2.27; Ru 1.79 0.14 -4.39; Ru -0.44 1.74 -4.39"}}, {"site_under_the_outermost_atoms_Å": 4.4, "the_guest_lies": "in the site", "formation_energy_eV": {"rev-vdW-DF2": 0.62, "RPBE": 0.58, "BEEF-vdW": 0.54, "r²SCAN+rVV10": 0.65, "range": "0.11 eV, 18% of their mean size", "signs": "agree"}, "in_rev-vdW-DF2": {"move_off_the_site_Å": 0.03, "height_over_the_clean_face's_outermost_atoms_Å": -4.34, "nearest_neighbours_Å": {"Ru": [2.69, 2.69, 2.69, 2.7, 2.7, 2.71, 2.74, 2.74, 2.75, 2.75, 2.76, 2.76]}, "bader_charge_e": 1.5, "largest_move_of_a_film_atom_Å": 0.09, "it_and_its_neighbours_Å": "Mg 0.00 0.00 -4.34; Ru 0.23 2.66 -4.00; Ru 2.45 1.06 -4.00; Ru -1.56 -2.17 -4.03; Ru -2.01 -0.45 -6.09; Ru 0.21 -2.05 -6.09; Ru 0.67 0.94 -1.89; Ru 2.23 -1.60 -4.36; Ru -2.23 1.60 -4.36; Ru -0.45 1.72 -6.45; Ru 1.77 0.12 -6.45; Ru -1.78 -0.13 -2.24; Ru 0.44 -1.73 -2.24"}}], "run_times": ["rev-vdW-DF2 single points on a crystal at several volumes in VASP, 2 runs (2 atoms): 370 to 495 s each on 16 vCPUs (AMD EPYC).", "RPBE single points on a crystal at several volumes in VASP, 2 runs (2 atoms): 32 to 45 s each on 16 vCPUs (AMD EPYC).", "BEEF-vdW single points on a crystal at several volumes in VASP, 2 runs (2 atoms): 384 to 449 s each on 16 vCPUs (AMD EPYC).", "r²SCAN+rVV10 single points on a crystal at several volumes in VASP, 2 runs (2 atoms): 132 to 168 s each on 16 vCPUs (AMD EPYC).", "a search with the learned potential PET-MAD, 5 runs (60 atoms): 32 to 78 s each on 16 vCPUs (AMD EPYC, Intel Xeon).", "rev-vdW-DF2 relaxation of a slab in VASP, with the learned potential PET-MAD choosing the steps, 6 runs (60 atoms): 1,179 to 1,528 s each on 16 vCPUs (AMD EPYC, Intel Xeon).", "rev-vdW-DF2 single point on a slab in VASP, with Bader's charges by critic2, 5 runs (60 atoms): 903 to 1,082 s each on 16 vCPUs (AMD EPYC, Intel Xeon).", "RPBE, BEEF-vdW and r²SCAN+rVV10 single points on a slab in VASP, 5 runs (60 atoms): 3,832 to 5,560 s each on 16 vCPUs (AMD EPYC, Intel Xeon).", "rev-vdW-DF2 test for spin in VASP, 5 runs (60 atoms): 2,128 to 12,299 s each on 16 vCPUs (AMD EPYC, Intel Xeon)."]}